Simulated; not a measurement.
{"molecule": "P(SH)3", "what": "The cross section and rate for the ionisation of tris(sulfanyl)phosphine by electrons, with its polarisability, in the gas", "formula": "H3PS3", "ligands": {"SH": "sulfanyl"}, "about": "Each species is calculated as one molecule in vacuum, in its lowest form found. Molecules are chosen to fill series, and some have never been made.", "series": ["The ions of M(SH)3, in the gas", "The ions of PX3, in the gas", "The ions of PH₃₋ₙ(SH)ₙ, in the gas", "The ions of PCl₃₋ₙ(SH)ₙ, in the gas", "The ions of P(SH)ₙ, in the gas"], "method": {"structure": "The lowest form found of the neutral, a singlet, from starts that the learned potential OrbMol-v2 proposed. It was relaxed in ωB97X-D3(BJ), in PySCF.", "cross_section": "The binary-encounter-Bethe (BEB) model of Kim and Rudd (Phys. Rev. A 50, 3954), a formula with no fitted constant, on the binding and kinetic energies of Hartree–Fock orbitals from PySCF 2.15.1. Those are in def2-TZVP. The level with the largest share (95%) of the orbital that ωB97X-D3(BJ)'s ion lacks is moved to ωB97M-V's vertical ionisation energy, as is any that lies above that, and the others keep Hartree–Fock's energies, which are often too deep. The rates depend strongly on those levels, so they're rougher than the peak. It's the total over all the ions that a collision gives, but leaves out excitation followed by autoionisation. Orbitals of like energies are listed together. Atoms beyond Ne have that basis uncontracted, and SBKJC core potentials, after Huo and Kim (Chem. Phys. Lett. 319, 576). Ionisation from those cores is left out.", "on_G₀W₀'s_levels": "The same sum, on ωB97X-D3(BJ)'s orbitals in that basis, with their binding energies from PySCF's G₀W₀ (density-fitted, by analytic continuation), and with no level moved. Each estimates a band of the photoelectron spectrum, without spin–orbit coupling, though beyond about 20 eV a real band often breaks up into satellites. Levels that DFT puts deeper than 40 eV only keep DFT's energies, and are marked so. A level's make-up is Löwdin's, in the free atoms' orbitals.", "dipole_and_polarisability": "ωB97M-V without its VV10 term, in PySCF, with all electrons in x2c-TZVPPall and diffuse functions. The polarisability is the electronic part alone, from the dipole in small static fields."}, "checks_against_measurements": ["On 13 measured peak cross sections of main-group molecules (etchants, CO2 and halides of Si, Ga, Ge and Sn), BEB on Hartree–Fock's levels is off by a mean of 1.54 Å² (20.6%), and it misses the limits that were set beforehand (20% in values, 50% in their differences, and 85% of those with the right sign). Its mean signed error is -9.8%, and its largest is 3.71 Å². Its differences between related molecules are 38% off, and 10 of the 11 that are clearly not zero have the right sign. On those 13, BEB on G₀W₀'s levels is off by 22.7%, and misses the limits too. On 7 more (alcohols, oxides of nitrogen and C2H2), which are too few to judge, the two are off by 12.5% and 20.6%, or 16.1% and 19.5% with a rough value for SiMe4.", "The rates, and the cross sections away from the peak, aren't checked.", "On 240 measured photoelectron bands up to 20 eV, of 50 small closed-shell molecules with no metal (matched in order), G₀W₀ is off by a mean of 0.24 eV (1.6%) and at most 1.0 eV, which passes the limit of 3% that was set beforehand. On 58 measured first bands of closed shells, many with heavy atoms, G₀W₀ is off by a mean of 0.15 eV (1.3%) and at most 0.5 eV, which passes the limit of 3% that was set beforehand. Radicals' aren't checked.", "On 16 measured polarisabilities (of hydrides, halides, three metallocenes and OsO4), ωB97M-V is off by a mean of 0.31 Å³ (3.6%), which passes the limit of 6% that was set beforehand, as do its trends. It had no case like this one, so this counts as unchecked."], "vertical_ionisation_energy_eV": {"ωB97M-V": 8.8, "PBE0-D3(BJ)": 8.59, "r²SCAN-D4": 8.44, "B2GP-PLYP-D3(BJ)": 8.7, "CCSD(T)": 8.85}, "Hartree–Fock_orbitals_[binding_eV,kinetic_eV,electrons]": [[9.2, 19.4, 2, "moved to the ionisation energy"], [10.8, 19.0, 4], [11.2, 18.6, 2], [13.2, 18.6, 4], [15.5, 18.6, 4], [15.7, 15.5, 2], [20.3, 15.1, 2], [26.4, 12.3, 4], [28.9, 9.0, 2]], "BEB_cross_section_Å²": {"10 eV": 0.29, "12 eV": 1.24, "15 eV": 3.37, "20 eV": 7.11, "30 eV": 11.8, "50 eV": 14.9, "70 eV": 15.1, "100 eV": 14.1, "200 eV": 10.5, "500 eV": 5.84, "1000 eV": 3.46}, "its_peak": {"eV": 62, "Å²": 15.2}, "BEB_rate_coefficient_for_Maxwellian_electrons_m³_per_s": {"kT = 2 eV": {"value": 6.3e-16, "with_the_methods'_highest_and_lowest_ionisation_energies": [6.2e-16, 7.3e-16]}, "kT = 3 eV": {"value": 4.5e-15, "with_the_methods'_highest_and_lowest_ionisation_energies": [4.5e-15, 4.9e-15]}, "kT = 5 eV": {"value": 2.6e-14, "with_the_methods'_highest_and_lowest_ionisation_energies": [2.6e-14, 2.8e-14]}, "kT = 10 eV": {"value": 1.2e-13, "with_the_methods'_highest_and_lowest_ionisation_energies": [1.2e-13, 1.3e-13]}}, "on_G₀W₀'s_levels": {"G₀W₀_levels_[binding_eV,kinetic_eV,electrons,make-up]": [[8.9, 19.8, 2, "69% S 3p, 21% P 3p"], [10.2, 19.2, 4, "96% S 3p"], [10.6, 18.9, 2, "61% S 3p, 23% P 3p"], [12.6, 18.7, 4, "68% S 3p"], [14.6, 18.5, 4, "56% S 3p, 23% H 1s"], [14.7, 15.5, 2, "51% S 3p"], [18.4, 15.2, 2, "33% P 3s, 30% S 3p"], [22.8, 12.4, 4, "70% S 3s"], [24.7, 9.0, 2, "51% S 3s, 27% P 3s"]], "BEB_cross_section_Å²": {"10 eV": 0.252, "12 eV": 1.51, "15 eV": 4.0, "20 eV": 8.18, "30 eV": 13.3, "50 eV": 16.6, "70 eV": 16.6, "100 eV": 15.4, "200 eV": 11.4, "500 eV": 6.29, "1000 eV": 3.72}, "its_peak": {"eV": 60, "Å²": 16.8}, "BEB_rate_coefficient_for_Maxwellian_electrons_m³_per_s": {"kT = 2 eV": 7.4e-16, "kT = 3 eV": 5.3e-15, "kT = 5 eV": 3e-14, "kT = 10 eV": 1.4e-13}, "agreement": "Its first level, at 8.91 eV, is 1% above ωB97M-V's vertical ionisation energy. Its peak is 11% above that on Hartree–Fock's levels, and its rate at kT = 3 eV is 17% above theirs."}, "in_ωB97M-V": {"dipole_moment_D": 1.6, "mean_polarisability_Å³": 13.9}, "atoms_in_ωB97X-D3(BJ)_Å": "P 0.000 0.000 0.000; S -0.168 -0.219 -2.091; H -0.938 -1.316 -2.018; S 0.793 1.955 0.027; H -0.402 2.548 0.165; S 1.808 -1.054 0.262; H 1.687 -1.135 1.596", "run_times": ["ωB97X-D3(BJ) relaxations of a neutral species, with its vibrations, and its single points in four functionals and with spin–orbit coupling, and its ions at that structure, its Hartree–Fock orbitals and its dipole in small fields, in PySCF (7 atoms): 310 s on 4 vCPUs (AMD EPYC).", "ωB97X-D3(BJ) single points of a neutral and its cation, with the neutral's Hartree–Fock orbitals and G0W0 levels, in PySCF (7 atoms): 37 s on 4 vCPUs (AMD EPYC)."]}